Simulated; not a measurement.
{"formula": "TiV3O8", "space_group": "Cm", "property": "surface energy and work function", "of": {"face": "(1 0 0)", "terminations": ["O, with V at 0.53 Å beneath it as cut", "O, with V at 0.48 Å and 2 O at 0.89 Å beneath it as cut"]}, "method": {"name": "r²SCAN on a slab", "program": "dft", "known_error": "In our r²SCAN tests on four faces of Fe and Ni, work functions were 0.25 to 1.0 eV too low, and Fe's mean surface energy matched measurement; other magnets' are untested."}, "notes": ["The slab was started in the crystal's magnetic order, and no other was tried at the face.", "The surface stress is rough: in our test on one face of a metal, it went from 0.8 to 1.9 N/m with the mesh and the thickness.", "The moments are sizes, for each element's outermost atoms, however deep those lie. Each is within a sphere whose radius is about 0.4 of its atom's shortest bond, so a change in that bond at the face changes the value by that alone.", "The cut breaks 8.4 V–O (1.78 to 1.83 Å) bonds per nm², for the two new faces together.", "The slab's two sides differ, so its energy and stress are their means, and any pair of numbers is in the order of the terminations.", "In r²SCAN+U (U = 1.4 eV on Ti and 1 eV on V) the crystal has a gap of 0.39 eV. Here it's relaxed and cut without the U, which our slabs keep only for closed shells, or for magnets with a clear gap. The slab's d or f electrons may still have settled in other orbitals than the crystal's, which isn't checked directly.", "The slab's atoms weren't shaken in DFT, so any distortion that orders the orbitals at the face may have been missed. In our tests with a U on six faces whose ions have a choice of orbitals, shaking lowered two surface energies, by 12 and 23%.", "The slab is bare and stoichiometric. A learned potential (PET-OMat) chose its cut and starting positions, from which r²SCAN relaxed it, with its middle held. A reconstruction may have been missed, and no other thickness was tried.", "The remaining notes are on the crystal's structure and ground state.", "Without a U, r²SCAN can turn an insulating oxide or halide with moments into a metal.", "r²SCAN can give a metal moments that are too large, or that the real one lacks, and can choose the wrong order."], "values": {"mean_surface_energy_J_per_m2": 0.9, "work_function_eV": [4.71, 5.21], "mean_tensile_surface_stress_averaged_over_directions_N_per_m": -0.2, "outer_atoms_move_out_from_slab_middle_A": [{"O": -0.06}, {"O": 0.03}], "moment_within_spheres_of_topmost_atoms_μB": [{"V": 0.73}, {"V": 0.75}], "their_moment_within_spheres_in_the_crystal_μB": [{"V": 0.97}, {"V": 0.67}]}, "structure": {"cell": {"a": 12.008, "b": 3.696, "c": 6.444, "beta": 106.82}, "sites": [["Ti", "2a", 0, 0, 0], ["V", "2a", 0.0946, 0, 0.5764], ["V", "2a", 0.2953, 0, 0.9794], ["V", "2a", 0.3919, 0, 0.5575], ["O", "2a", 0.0602, 0, 0.2849], ["O", "2a", 0.1365, 0, 0.9138], ["O", "2a", 0.2492, 0, 0.6463], ["O", "2a", 0.334, 0, 0.2908], ["O", "2a", 0.4584, 0, 0.9361], ["O", "2a", 0.5581, 0, 0.5779], ["O", "2a", 0.8262, 0, 0.984], ["O", "2a", 0.9328, 0, 0.6296]], "relaxed_in": "r²SCAN", "starting_structure": "a calculated one from the Alexandria database", "slab": {"atoms": 48, "thickness_A": 11.5, "surface_cell": {"a": 3.7, "b": 12.89, "gamma": 90.0}}}, "ground_state": {"method": "r²SCAN", "program": "dft", "energy_above_hull_meV_per_atom": 19, "magnetic_order": "ferromagnetic"}, "notes_on_the_results": {"notes": ["The remaining notes are on the crystal's structure and ground state.", "The crystal's relaxation began in space group Cc with 24 atoms in the primitive cell, and ended within 0.03 Å of the higher symmetry of space group Cm."]}, "run_times": {"this_property": ["The learned potential PET-OMat, first guess at the structure, which DFT may not use (24 atoms): 15 s on 4 vCPUs (AMD EPYC).", "The learned potential PET-OMat, screening and relaxations of candidate slabs, 5 runs: from 11 s (at most 96 atoms) to 7.5 min (at most 96 atoms, 11 faces) on 16 vCPUs (AMD EPYC), summing to 18 min.", "r²SCAN relaxation in a fixed cell, 3 runs (spin-polarised, cell with vacuum): from 69 s (24 atoms, 60 k-points, 7 steps) to 16 min (144 atoms, 9 k-points, 20 steps) on 16 vCPUs (AMD EPYC), summing to 20 min.", "r²SCAN single point, 5 runs (spin-polarised): from 94 s (24 atoms, 135 k-points, cell with vacuum) to 4.5 min (24 atoms, 900 k-points) on 16 vCPUs (AMD EPYC), summing to 12 min.", "r²SCAN single point (144 atoms, 25 k-points, spin-polarised, cell with vacuum): 4.9 min on 32 vCPUs (AMD EPYC).", "Together these used 16 vCPU-hours.", "These runs were for 3 cuts of its faces together."]}}